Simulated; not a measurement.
{"formula": "CsCdAuS2", "space_group": "Cmme", "property": "an insulator's quasiparticle gap, as photoemission measures it", "method": {"name": "G₀W₀, starting from the crystal as relaxed in r²SCAN+rVV10", "program": "dft", "settings": {"start": "r²SCAN"}, "as_run": ["G₀W₀ from r²SCAN, by the DFT code, on the structure that r²SCAN+rVV10 relaxed in the DFT code, with the screening's full dependence on frequency and without spin–orbit coupling or phonons."], "by_quantity": ["band gap, least direct gap: G₀W₀ from r²SCAN"], "in_general": "One step of many-body perturbation theory corrects a starting functional's band edges for screened exchange and correlation. Excitons, phonons and spin–orbit coupling, which usually lower absorption edges, are left out. Started from r²SCAN it averaged 0.1 eV above 24 simple solids' measured gaps, and started from HSE06 0.3, scattering by 0.2. From r²SCAN, shallow filled d levels left gaps too narrow, by 1.4 eV in CuCl and 0.5 in ZnO, probably partly because our basis is incomplete. The DFT code calculates the quasiparticle levels. Our own scripts extrapolate them in plane waves and k-points, interpolate the corrections onto the crystal's denser bands, and for heavy atoms may estimate spin–orbit coupling from its effect in r²SCAN."}, "notes": ["G₀W₀ from r²SCAN, by the DFT code, on the structure that r²SCAN+rVV10 relaxed in the DFT code, with the screening's full dependence on frequency and without spin–orbit coupling or phonons."], "caution": "Some of these results are doubtful; see the notes after them.", "structure": {"cell": {"a": 6.532, "b": 13.949, "c": 6.056}, "sites": [["Cs", "4g", 0, 0.25, 0.2713], ["Cd", "4a", 0.25, 0, 0], ["Au", "4d", 0, 0, 0.5], ["S", "8m", 0, 0.1103, 0.7869]], "relaxed_in": "r²SCAN+rVV10", "starting_structure": "a measured one from the Crystallography Open Database"}, "values": {"band_gap_by_G₀W₀_from_r²SCAN_in_eV": 3.65, "least_direct_gap_by_G₀W₀_from_r²SCAN_in_eV": 3.91, "excess_of_the_least_direct_gap_over_the_band_gap_by_G₀W₀_from_r²SCAN_in_eV": 0.26}, "notes_on_the_results": {"notes": ["Band gap by G₀W₀: 3.65 eV, indirect, from the zone-boundary point k = (0, 0, 0.5) to a point near k = (0, 0, 0.11). The least direct gap is 3.91 eV, at the zone-boundary point k = (0, 1, 0). Here k is in the reciprocal axes of the conventional cell.", "In r²SCAN without rVV10, G₀W₀'s two edge states lie 2.62 eV apart. With bare exact exchange in place of r²SCAN's exchange and correlation they would lie 9.0 eV apart, so screening takes back 5.3 eV. The quasiparticles' weights Z are 0.78 at the top and 0.82 at the bottom.", "Convergence: 27 k-points, with the screening and the empty bands cut off at 100 eV, give an unconverged 3.29 eV. Extrapolating the mesh, from 15 and 27 points, changes that by +0.01 eV. Extrapolating the basis, by runs with harder PAW files and cutoffs of up to 260 eV on a coarser mesh, and by a remainder that is fitted to higher cutoffs in small cells, changes it by +0.35 eV. An edge lies between the mesh's points, where the correction is interpolated. The numerical error is about ±0.08 eV, mostly from the basis."], "on_the_method": {"caveats": ["An edge lies between the mesh's points, where the correction is interpolated. The numerical error is about ±0.08 eV, mostly from the basis."], "uncertainty_of_the_calculation": {"band gap": "0.08 eV"}}}, "run_times": {"this_calculation": ["G₀W₀@r²SCAN quasiparticle energies with their ground state, 3 runs (10 atoms): from 27 s (6 k-points, 686 bands, 100 eV screening cutoff) to 72 s (6 k-points, 734 bands, 105 eV screening cutoff) on 4 vCPUs (Intel Xeon), summing to 2.4 min.", "G₀W₀@r²SCAN quasiparticle energies with their ground state, 2 runs (10 atoms): 11 s (3×3×3 k-mesh, 686 bands, 100 eV screening cutoff) and 26 s (6 k-points, 1,388 bands, 165 eV screening cutoff) on 16 vCPUs (AMD EPYC).", "G₀W₀@r²SCAN quasiparticle energies with their ground state (10 atoms, 6 k-points, 2,686 bands, 260 eV screening cutoff): 43 s on 60 vCPUs (AMD EPYC).", "r²SCAN+rVV10 single point with band energies, 2 runs (10 atoms, 36 k-points): 7 s (bands at 2 k-points) and 13 s (bands at 10 k-points) on 4 vCPUs (Intel Xeon).", "r²SCAN single point, 2 runs (10 atoms): 12 s (36 k-points) and 30 s (144 k-points) on 4 vCPUs (Intel Xeon).", "r²SCAN single point with band energies, 4 runs (10 atoms, 36 k-points): from 7 s (bands at 1 k-point) to 35 s (bands at 64 k-points) on 4 vCPUs (Intel Xeon), summing to 73 s.", "r²SCAN+SOC single point with band energies (10 atoms, 36 k-points, with a search for the band edges over many further k-points): 11 s on 16 vCPUs (AMD EPYC).", "Together these used 74 vCPU-minutes."]}}